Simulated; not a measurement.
{"formula": "BaAgPuO5", "space_group": "C2/c", "property": "effective masses", "method": {"name": "r²SCAN without spin–orbit coupling or phonons, as the bare bands' conductivity masses, averaged over each edge's carriers at 300 K", "program": "The DFT code and BoltzTraP2 26.3.1"}, "notes": ["A carrier's mass is the harmonic mean over directions.", "The distance to the next band is the least at one k-point, among the states within 0.1 eV of the edge.", "The moments are held in their order, which a real crystal may have lost at 300 K. Another order, even of nearly the same energy, can halve or double a heavy mass.", "Values are capped at 50 mₑ. A heavier mass is only rough, and the interpolation's noise can make it far too light.", "In reality an actinide's 5f bands are much changed by spin–orbit coupling and by correlation, which are left out, so the figures for any edge that is made of them are only a rough guide.", "Coordinates of k are in the reciprocal axes of the conventional cell.", "The remaining notes are on the crystal's structure and ground state.", "A partly filled 5f shell has several states in r²SCAN, and a calculation can end in one that is up to 0.1 eV per atom above the lowest, with another gap and another ranking of the magnetic orders.", "r²SCAN puts the filled 5f levels of plutonium too high and the empty ones too low, so the real gap may be much wider than r²SCAN's, as it was by 1.5 to 2 eV in our tests of three dioxides.", "With spin–orbit coupling a gap in r²SCAN is usually too narrow, so it needn't be nearer the real one than the gap without.", "r²SCAN can choose the wrong magnetic order, or give one to a crystal that really has none."], "caution": "Some of these results are doubtful; see the notes after them.", "values": {"electron_mass_mₑ": 5.3, "electron_masses_by_direction_mₑ": {"along [101]": 2.2, "at 2° from [10−1]": 9.7, "along b": "over 50"}, "electron_density_of_states_mass_mₑ": 6.8, "effective_density_of_conduction_states_at_300_K_per_cm3": 4.4e+20, "conduction_bottom_at": "Γ", "distance_to_the_next_conduction_band_of_its_spin_eV": 0.05, "hole_mass_mₑ": 4.1, "hole_masses_by_direction_mₑ": {"at 7° from [101]": 2.6, "along b": 5.6, "at 9° from [10−1]": 6.2}, "hole_density_of_states_mass_mₑ": 6.7, "effective_density_of_valence_states_at_300_K_per_cm3": 4.3e+20, "valence_top_at": "near k = (0.48, 0.19, −0.26)", "distance_to_the_next_valence_band_of_its_spin_eV": 0.14}, "structure": {"cell": {"a": 7.786, "b": 9.864, "c": 8.132, "beta": 115.94}, "sites": [["Ag", "4e", 0, 0.0139, 0.25], ["Ba", "4e", 0, 0.4283, 0.25], ["Pu", "4c", 0.25, 0.25, 0], ["O", "4e", 0, 0.7065, 0.25], ["O", "8f", 0.0957, 0.1986, 0.1129], ["O", "8f", 0.2189, 0.445, 0.0613]], "relaxed_in": "r²SCAN", "starting_structure": "a calculated one from the Alexandria database"}, "ground_state": {"method": "r²SCAN", "program": "dft", "energy_above_hull_meV_per_atom": 63, "magnetic_order": "antiferromagnetic"}, "notes_on_the_results": {"notes": ["Electrons, whose edge lies at Γ: 2.19 mₑ along [101], 9.72 at 2° from [10−1] and 96 along b, with a harmonic mean of 5.27. Their density-of-states mass, with all bands and valleys, is 6.77 mₑ. At the edge's own wavevector, the next band of its spin lies 0.19 eV higher. Among the states within 0.1 eV of the edge, that vertical distance falls to about 0.05 eV.", "The gap of these bands, 1.17 eV, is well under HSE06's, 2.23, so their edges may be other states than the real ones, or have other shapes.", "The remaining notes are on the crystal's structure and ground state.", "The ground state's moments on plutonium are the spins alone, without the orbital moments that spin–orbit coupling brings. The real moments on plutonium, and their order, may be quite different, or they may vanish."], "on_the_method": {"known_error": "We have no test on magnets or on bands as narrow as its electrons' and holes', whose masses depend strongly on the functional, and whose real carriers often hop as small polarons."}}, "run_times": {"this_property": ["r²SCAN single point with band energies, 6 runs (16 atoms, 144 k-points, spin-polarised): from 73 s (bands at 320 k-points) to 2.8 min (bands at 290 k-points) on 16 vCPUs, summing to 11 min.", "BoltzTraP2, band interpolation and Boltzmann transport (16 atoms, 14 bands, 452 irreducible k-points): 13 s on 4 vCPUs (Intel Xeon).", "Together these used 3.0 vCPU-hours."]}}